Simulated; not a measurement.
{"formula": "K2Ag2PuSe4", "space_group": "C2/m", "property": "magnetic ordering temperature, exchange couplings and magnons", "method": {"name": "r²SCAN+rVV10 fit to collinear orders' energies, with a classical Monte Carlo", "program": "The DFT code and UppASD 6.0.2", "known_error": "Our tests had too few crystals with such spins to give its error."}, "notes": ["These values belong to the calculated collinear order, which may well not be the real one, and another order would have others.", "The couplings are from the energies of collinear orders, with the relaxed crystal held. 14 runs were made, in cells of up to 36 atoms. The k-meshes have 24 to 48 points.", "The Curie–Weiss temperature is much rougher than an ordering temperature, and can have the wrong sign where couplings compete.", "With the same couplings, quantum spins S would have mean-field and Curie–Weiss temperatures (S + 1)/S times as large as these classical ones.", "The remaining notes are on the crystal's structure and ground state.", "A partly filled 5f shell has several states in r²SCAN, and a calculation can end in one that is up to 0.1 eV per atom above the lowest, with another gap and another ranking of the magnetic orders.", "r²SCAN puts the filled 5f levels of plutonium too high and the empty ones too low, so the real gap may be much wider than r²SCAN's.", "r²SCAN+rVV10 can choose the wrong magnetic order, or give one to a crystal that really has none."], "caution": "Some of these results are doubtful; see the notes after them.", "values": {"neel_temperature_K": null}, "structure": {"cell": {"a": 15.29, "b": 4.216, "c": 7.842, "beta": 110.57}, "sites": [["K", "4i", 0.1342, 0, 0.5719], ["Ag", "4i", 0.3179, 0, 0.0168], ["Pu", "2a", 0, 0, 0], ["Se", "4i", 0.1952, 0, 0.2038], ["Se", "4i", 0.4908, 0, 0.2428]], "relaxed_in": "r²SCAN+rVV10", "starting_structure": "a calculated one from the Alexandria database"}, "ground_state": {"method": "r²SCAN+rVV10", "program": "dft", "energy_above_hull_meV_per_atom": 0, "magnetic_order": "antiferromagnetic"}, "notes_on_the_results": {"notes": ["Because of the f moments of Pu, none of the figures below is given as a value.", "They are fitted to E = −Σ J e·e over pairs of unit vectors, so a positive J favours parallel spins. There are 4 couplings, out to 8.4 Å, which take in those of longer bonds. Of the couplings, 1 is too small to tell from none, and taken as none. The fit misses the energies by 0.33 meV per spin, where those energies span 6.4 meV per spin. So large a misfit could hide weak couplings that matter, so the results are rough. The spins are Pu 4.0 μB, by the orders' net moments. Spin–orbit coupling is left out, and the functional describes the f moments of Pu badly, so what follows may be far from the truth. One of the orders lies 2.0 meV per spin below the calculated order.", "The chief couplings in meV, each with the first atom's number of such neighbours and how their spins lie: Pu–Pu −1.21 (2 at 7.84 Å, opposed), +0.42 (4 at 7.93 Å, parallel), −1.39 (2 at 8.43 Å, parallel).", "All of one atom's couplings add up to: Pu +1.35 meV. In such a sum each counts as positive where it favours this order. In the model, parallel spins lie 2.4 meV per spin above this order, with the structure held.", "Cooled in UppASD, the model ends in a spiral or canted state, 2.5 meV per spin below this order. That gain is 78.9% of the cooled state's energy. In that state the Pu–Pu pairs at 7.93 Å that are parallel in this order have a mean cosine of +0.73, and the Pu–Pu pairs at 8.43 Å that are parallel in this order have a mean cosine of −0.99.", "In a classical Monte Carlo (UppASD) the cooled state orders at 17 K, against 24 K in mean field. That state isn't the collinear order that was calculated. The order's stiffness depends on distant couplings, which stand in for all longer ones, so the Monte Carlo's figure is rough. The Curie–Weiss temperature is −14 K for these classical spins.", "The remaining notes are on the crystal's structure and ground state.", "The ground state's moments on plutonium are the spins alone, without the orbital moments that spin–orbit coupling brings. The real moments on plutonium, and their order, may be quite different, or they may vanish.", "The ground state's band edges weren't searched for again with spin–orbit coupling, so its gap with that may be too wide."]}, "run_times": {"this_property": ["r²SCAN+rVV10 single point, 14 runs (spin-polarised): from 80 s (18 atoms, 40 k-points) to 8.8 min (36 atoms, 24 k-points) on 16 vCPUs, summing to 48 min.", "UppASD, classical Heisenberg Monte Carlo temperature scan with the model's ground state (2 spins and 8 couplings per cell, supercells of some thousands of spins): 20 s on 16 vCPUs (Intel Xeon).", "Together these used 13 vCPU-hours."]}}